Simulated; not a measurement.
{"material": "amorphous As₂₇Si₆Te₄₉S₁₈", "nominal_atomic_percent": {"As": 27.0, "S": 18.0, "Si": 6.0, "Te": 49.0}, "how_its_cells_were_made": "A learned potential (a NEP) cooled 6 melts of about 100 atoms (starting temperature 1200 K) at 0.7 K/ps, under 0.3 GPa, and another, PET-MAD, annealed them. VASP, in r²SCAN+rVV10 without spin, then relaxed each glass's atoms and volume at 0 K. The melts were cooled under a load, which was chosen to bring six trial glasses near their measured densities. So fast a quench leaves more disorder than a real glass has, and the composition may really crystallise or unmix.", "cell": "Number 4 of 6. One cell's values scatter about the glass's.", "atoms_in_the_cell": {"As": 28, "S": 18, "Si": 6, "Te": 50}, "structure": {"method": "A learned potential's quench, last relaxed in r²SCAN+rVV10 by our DFT code.", "cubic_cell_side_angstrom": 14.792, "positions_angstrom": {"As": [[14.73, 14.26, 7.9], [13.81, 12.99, 3.8], [10.28, 8.24, 4.45], [11.05, 1.4, 10.21], [7.78, 14.66, 3.24], [9.35, 7.78, 6.69], [11.6, 14.12, 8.9], [6.36, 0.42, 14.41], [0.43, 11.95, 7.16], [6.08, 3.18, 7.86], [3.53, 9.52, 6.58], [2.58, 1.72, 6.34], [9.86, 8.26, 10.56], [11.26, 1.38, 3.13], [10.53, 2.43, 5.24], [5.67, 9.25, 5.32], [4.49, 13.64, 13.92], [12.66, 9.05, 4.28], [6.66, 6.53, 13.16], [8.27, 3.22, 4.44], [0.69, 2.68, 3.4], [13.73, 13.6, 10.12], [3.83, 14.35, 11.61], [14.49, 4.4, 0.28], [2.01, 9.26, 4.63], [8.94, 11.13, 13.01], [3.69, 11.99, 6.43], [3.66, 8.18, 13.23]], "S": [[12.78, 7.34, 2.69], [5.7, 8.23, 14.29], [8.21, 1.95, 2.51], [12.55, 5.44, 14.5], [13.22, 2.58, 12.66], [14.55, 12.21, 13.76], [2.54, 12.44, 11.35], [13.46, 0.36, 0.67], [13.77, 3.81, 2.41], [10.65, 2.46, 14.66], [10.31, 4.64, 11.94], [2.84, 10.17, 14.07], [0.08, 10.12, 1.85], [4.04, 9.25, 11.19], [11.92, 11.88, 0.86], [13.14, 8.87, 14.2], [5.63, 11.96, 12.83], [11.57, 14.2, 13.02]], "Si": [[14.07, 8.22, 1.26], [3.77, 11.02, 12.33], [11.59, 3.9, 13.33], [13.63, 10.76, 0.23], [12.2, 1.23, 13.94], [12.88, 13.35, 14.46]], "Te": [[8.17, 6.21, 9.66], [4.48, 2.6, 3.88], [1.19, 6.82, 5.12], [10.25, 13.86, 3.87], [8.98, 9.47, 0.26], [1.43, 13.2, 4.78], [7.27, 3.05, 11.67], [11.3, 10.82, 11.7], [8.89, 10.42, 4.03], [5.54, 12.13, 4.42], [13.12, 5.16, 9.19], [1.16, 6.63, 0.72], [0.46, 3.39, 6.04], [1.78, 1.16, 11.99], [1.04, 5.3, 9.4], [4.23, 11.24, 2.15], [2.28, 0.33, 8.64], [9.12, 5.31, 3.15], [3.7, 4.0, 7.02], [5.24, 11.92, 8.58], [3.82, 8.59, 2.83], [9.25, 7.09, 13.77], [6.04, 0.85, 6.55], [5.69, 7.01, 8.68], [2.85, 4.34, 2.52], [4.95, 2.82, 10.18], [12.79, 2.5, 8.53], [1.82, 0.08, 1.64], [7.72, 9.67, 11.19], [13.41, 0.73, 4.54], [6.43, 4.45, 0.06], [5.82, 6.6, 5.95], [7.89, 0.46, 12.27], [10.95, 9.11, 8.24], [9.85, 12.47, 9.93], [3.43, 4.81, 13.15], [7.91, 13.5, 0.87], [7.39, 14.47, 8.7], [1.04, 5.78, 12.14], [8.79, 12.07, 6.26], [7.1, 10.08, 7.55], [12.87, 11.88, 6.02], [13.9, 11.07, 9.63], [6.58, 6.02, 2.35], [13.73, 7.81, 6.38], [11.86, 4.71, 5.12], [10.03, 5.26, 7.23], [2.64, 2.3, 14.38], [4.4, 0.26, 2.35], [9.13, 1.9, 8.48]]}}, "density": {"method": "The volume that VASP's r²SCAN+rVV10 gave after the learned potential's quench.", "known_error": "It was about 4% under the measured density in 32 chalcogenide glasses and films.", "g_per_cm3": 4.73}, "thermal_conductivity": {"method": "Calculated by the harmonic theory of Allen and Feldman, in r²SCAN+rVV10 without spin, by our plane-wave PAW DFT code. That relaxed the cell's atoms again at its volume, to 0.003 eV/Å, and found its force constants by perturbation theory, at 300 eV and Γ. They were interpolated to 4×4×4 wavevectors. The long-ranged forces of the Born charges are left out in this cell, where the filled and empty levels at that k-point, which may be a defect's, lie within 0.5 eV, and the levels there are smeared by 0.05 eV. A mode's diffusivity sums its couplings to the others by the heat flux, and we gave that sum's delta function a Gaussian's standard deviation of 0.35 meV, which is four spacings of the lower half of the modes. The modes have Bose–Einstein statistics, and the structure is frozen at every temperature. Anharmonicity, the long free paths of sound waves, any electrons' heat and a film's interfaces are left out.", "known_error": "It usually reads low, and it failed its check on changes. For about 35 chalcogenide glasses and films at room temperature, it gave a median of about 0.75 of the measured value, and 0.6 to 1.15 for eight in ten. Most bulk selenides read about 0.7, as did Ge₂Sb₂Te₅, the best-measured film, while one laboratory's films and two Te-rich glasses mostly read high. It followed the changes among bulk Ge–Ga–Se glasses, but among like tellurides it did worse than assuming none. Other temperatures are unchecked, and many such glasses soften or crystallise below 600 K.", "at_300_k_w_per_m_k": 0.128, "along_x_y_and_z_at_300_k_w_per_m_k": [0.118, 0.155, 0.111], "by_temperature_w_per_m_k": {"100 K": 0.12, "150 K": 0.125, "200 K": 0.127, "250 K": 0.128, "300 K": 0.128, "400 K": 0.129, "500 K": 0.129, "600 K": 0.129}}, "run_times": ["r²SCAN+rVV10 relaxation, perturbation theory and Allen–Feldman sums in our DFT code (102 atoms): 1,014 s on 16 vCPUs (AMD EPYC)."]}